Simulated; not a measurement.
{"series": "Loss of L from CoCp(CO)L as a neutral molecule, in the gas", "what_changes": "the ligand L", "about": "These values are gathered from the members' own records, and the series may have further members that aren't given here. A pair of members is compared in the methods that have both. The methods disagree on it if two put it in opposite orders, each by more than any stated margin, and it's otherwise too close to tell if one is within that margin. Signs are counted likewise. A percentage is null where the mean size is within the margin. Agreement between methods doesn't show that they're right.", "quantities": [{"quantity": "the reaction's enthalpy at 298 K, in kJ/mol", "methods_and_checks": ["Single points, in Gaussian bases, on PBE0-D3(BJ) structures, with shared vibrational and spin–orbit terms. CCSD(T) is in a triple-zeta basis, with MP2's correction to quadruple zeta. A member may never have been made. The check that follows covers only the members that are marked as within it. On 25 measured binding enthalpies of neutral ligands (mostly CO on transition metals, and amines and ethers on group 13), ωB97M-V is off by a mean of 13 kJ/mol (12%), and misses the marks that were set beforehand."], "members": [{"member": "CoCp(C2H4)(CO) (L = C2H4, ethylene)", "note": "It's within the check. ωB97M-V's reaction energy is 65 kJ/mol below CCSD(T)'s 158 (both electronic), so the main value is unsure. CCSD(T) is unsure for CoCp(C2H4)(CO), whose T1 diagnostic is 0.043. CCSD(T) is unsure for CoCp(CO), whose T1 diagnostic is 0.040. Its own record has more doubts.", "ωB97M-V": 84.3, "PBE0-D3(BJ)": 91.0, "r²SCAN-D4": 139.0, "ωB97M(2)": 255.0, "CCSD(T)": 149.0}, {"member": "CoCp(vtms)(CO) (L = vtms, vinyltrimethylsilane)", "note": "It's within the check. ωB97M-V's reaction energy is 70 kJ/mol below CCSD(T)'s 167 (both electronic), so the main value is unsure. CCSD(T) is unsure for CoCp(CO), whose T1 diagnostic is 0.040. Its own record has more doubts.", "ωB97M-V": 88.4, "PBE0-D3(BJ)": 94.0, "r²SCAN-D4": 142.6, "ωB97M(2)": 265.3, "CCSD(T)": 158.5}, {"member": "CoCp(C2Me2)(CO) (L = C2Me2, 2-butyne)", "note": "It's within the check. ωB97M-V's reaction energy is 64 kJ/mol below CCSD(T)'s 143 (both electronic), so the main value is unsure. CCSD(T) is unsure for CoCp(CO), whose T1 diagnostic is 0.040. Its own record has more doubts.", "ωB97M-V": 72.4, "PBE0-D3(BJ)": 79.6, "r²SCAN-D4": 126.9, "ωB97M(2)": 238.3, "CCSD(T)": 135.9}, {"member": "CoCp(CO)2 (L = CO, carbonyl)", "note": "It's within the check. ωB97M-V is 40% from this reaction's measured enthalpy, which is 184 kJ/mol by the data of Luo, Bond Dissociation Energies, CRC Handbook of Chemistry and Physics (2010), Tables 2 to 4. Either may be at fault. CCSD(T) is unsure for CoCp(CO)2, whose T1 diagnostic is 0.043. CCSD(T) is unsure for CoCp(CO), whose T1 diagnostic is 0.040. Its own record has more doubts.", "ωB97M-V": 111.3, "PBE0-D3(BJ)": 135.3, "r²SCAN-D4": 191.5, "ωB97M(2)": 299.4, "CCSD(T)": 177.3}, {"member": "CoCp(CO)(N2) (L = N2, dinitrogen)", "note": "It's within the check. ωB97M-V's reaction energy is 58 kJ/mol below CCSD(T)'s 75 (both electronic), so the main value is unsure. In ωB97M-V the triplet of CoCp(CO)(N2) is only 13 kJ/mol higher, which is too little to be sure of its spin. CCSD(T) is unsure for CoCp(CO)(N2), whose T1 diagnostic is 0.044. CCSD(T) is unsure for CoCp(CO), whose T1 diagnostic is 0.040. Its own record has more doubts.", "ωB97M-V": 8.8, "PBE0-D3(BJ)": 26.5, "r²SCAN-D4": 78.2, "ωB97M(2)": 170.1, "CCSD(T)": 67.1}, {"member": "CoCp(CO)(CNMe) (L = CNMe, methyl isocyanide)", "note": "It's within the check. ωB97M-V's reaction energy is 68 kJ/mol below CCSD(T)'s 190 (both electronic), so the main value is unsure. CCSD(T) is unsure for CoCp(CO)(CNMe), whose T1 diagnostic is 0.041. CCSD(T) is unsure for CoCp(CO), whose T1 diagnostic is 0.040. Its own record has more doubts.", "ωB97M-V": 112.3, "PBE0-D3(BJ)": 132.6, "r²SCAN-D4": 183.1, "ωB97M(2)": 296.7, "CCSD(T)": 180.7}, {"member": "CoCp(CO)(PF3) (L = PF3, trifluorophosphine)", "note": "It's within the check. ωB97M-V's reaction energy is 65 kJ/mol below CCSD(T)'s 186 (both electronic), so the main value is unsure. CCSD(T) is unsure for CoCp(CO), whose T1 diagnostic is 0.040. Its own record has more doubts.", "ωB97M-V": 110.8, "PBE0-D3(BJ)": 121.1, "r²SCAN-D4": 171.5, "ωB97M(2)": 297.3, "CCSD(T)": 175.5}, {"member": "CoCp(CO)(PH3) (L = PH3, phosphine)", "note": "It's within the check. ωB97M-V's reaction energy is 61 kJ/mol below CCSD(T)'s 146 (both electronic), so the main value is unsure. CCSD(T) is unsure for CoCp(CO)(PH3), whose T1 diagnostic is 0.045. CCSD(T) is unsure for CoCp(CO), whose T1 diagnostic is 0.040. Its own record has more doubts.", "ωB97M-V": 73.5, "PBE0-D3(BJ)": 83.8, "r²SCAN-D4": 126.7, "ωB97M(2)": 256.2, "CCSD(T)": 134.6}, {"member": "CoCp(CO)(PEt3) (L = PEt3, triethylphosphine)", "note": "It's within the check. ωB97M-V's reaction energy is 67 kJ/mol below CCSD(T)'s 209 (both electronic), so the main value is unsure. CCSD(T) is unsure for CoCp(CO), whose T1 diagnostic is 0.040. Its own record has more doubts.", "ωB97M-V": 132.3, "PBE0-D3(BJ)": 140.4, "r²SCAN-D4": 185.2, "ωB97M(2)": 322.5, "CCSD(T)": 198.9}, {"member": "CoCp(CO)(NH3) (L = NH3, ammine)", "note": "It's within the check. The methods disagree on the spin of CoCp(CO)(NH3): the singlet is lower in r²SCAN-D4 and ωB97M(2). Every value is for the triplet. CCSD(T) is unsure for CoCp(CO), whose T1 diagnostic is 0.040.", "ωB97M-V": 50.8, "PBE0-D3(BJ)": 49.6, "r²SCAN-D4": 50.5, "ωB97M(2)": 49.6, "CCSD(T)": 50.8}, {"member": "CoCp(CO)(NMe3) (L = NMe3, trimethylamine)", "note": "It's within the check. The methods disagree on the spin of CoCp(CO)(NMe3): the singlet is lower in r²SCAN-D4 and ωB97M(2). Every value is for the triplet. CCSD(T) is unsure for CoCp(CO), whose T1 diagnostic is 0.040.", "ωB97M-V": 62.4, "PBE0-D3(BJ)": 56.1, "r²SCAN-D4": 59.4, "ωB97M(2)": 63.8, "CCSD(T)": 71.2}, {"member": "CoCp(CO)(py) (L = py, pyridine)", "note": "It's within the check. The methods disagree on the spin of CoCp(CO)(py): the singlet is lower in r²SCAN-D4 and ωB97M(2). Every value is for the triplet.", "ωB97M-V": 61.7, "PBE0-D3(BJ)": 59.4, "r²SCAN-D4": 63.2, "ωB97M(2)": 63.5}, {"member": "CoCp(CO)(NCMe) (L = NCMe, acetonitrile)", "note": "It's within the check. ωB97M-V's reaction energy is 56 kJ/mol below CCSD(T)'s 99 (both electronic), so the main value is unsure. In ωB97M-V the triplet of CoCp(CO)(NCMe) is only 2 kJ/mol higher, which is too little to be sure of its spin. CCSD(T) is unsure for CoCp(CO)(NCMe), whose T1 diagnostic is 0.041. CCSD(T) is unsure for CoCp(CO), whose T1 diagnostic is 0.040. Its own record has more doubts.", "ωB97M-V": 34.8, "PBE0-D3(BJ)": 44.8, "r²SCAN-D4": 87.9, "ωB97M(2)": 184.2, "CCSD(T)": 91.2}, {"member": "CoCp(CO)(OH2) (L = OH2, aqua)", "note": "It's within the check. The methods disagree on the spin of CoCp(CO)(OH2): the broken-symmetry singlet (a mixture of spins, with ⟨S²⟩ = 0.60 in ωB97M-V) is lower in ωB97M(2). Every value is for the triplet. CCSD(T) is unsure for CoCp(CO), whose T1 diagnostic is 0.040.", "ωB97M-V": 29.3, "PBE0-D3(BJ)": 25.5, "r²SCAN-D4": 28.4, "ωB97M(2)": 23.5, "CCSD(T)": 26.4}, {"member": "CoCp(CO)(thf) (L = thf, tetrahydrofuran)", "note": "It's within the check. The methods disagree on the spin of CoCp(CO)(thf): the broken-symmetry singlet (a mixture of spins, with ⟨S²⟩ = 0.33 in ωB97M-V) is lower in ωB97M(2). Every value is for the triplet.", "ωB97M-V": 45.7, "PBE0-D3(BJ)": 38.8, "r²SCAN-D4": 42.1, "ωB97M(2)": 42.1}, {"member": "CoCp(CO)(SMe2) (L = SMe2, dimethyl sulfide)", "note": "It's within the check. ωB97M-V's reaction energy is 60 kJ/mol below CCSD(T)'s 128 (both electronic), so the main value is unsure. In ωB97M-V the triplet of CoCp(CO)(SMe2) is only 11 kJ/mol higher, which is too little to be sure of its spin. CCSD(T) is unsure for CoCp(CO)(SMe2), whose T1 diagnostic is 0.042. CCSD(T) is unsure for CoCp(CO), whose T1 diagnostic is 0.040. Its own record has more doubts.", "ωB97M-V": 59.9, "PBE0-D3(BJ)": 65.2, "r²SCAN-D4": 109.5, "ωB97M(2)": 227.6, "CCSD(T)": 119.9}], "agreement": {"margin": 4.0, "all methods": {"on_each_member's_sign": {"agree": 16, "disagree": 0}, "on_each_pair's_order": {"agree": 100, "disagree": 10, "too_close_to_tell": 10}}, "PBE0-D3(BJ) against ωB97M-V": {"on_each_member's_sign": {"agree": 16, "disagree": 0}, "on_each_pair's_order": {"agree": 110, "disagree": 1, "too_close_to_tell": 9}, "mean_difference": 6.56, "mean_absolute_difference_as_percent_of_the_mean_size": 12.8, "mean_absolute_difference_in_changes_between_members_as_percent_of_their_mean_size": 26.5}, "r²SCAN-D4 against ωB97M-V": {"on_each_member's_sign": {"agree": 16, "disagree": 0}, "on_each_pair's_order": {"agree": 101, "disagree": 10, "too_close_to_tell": 9}, "mean_difference": 40.4, "mean_absolute_difference_as_percent_of_the_mean_size": 58.2, "mean_absolute_difference_in_changes_between_members_as_percent_of_their_mean_size": 82.3}, "ωB97M(2) against ωB97M-V": {"on_each_member's_sign": {"agree": 16, "disagree": 0}, "on_each_pair's_order": {"agree": 103, "disagree": 9, "too_close_to_tell": 8}, "mean_difference": 120.0, "mean_absolute_difference_as_percent_of_the_mean_size": 170.2, "mean_absolute_difference_in_changes_between_members_as_percent_of_their_mean_size": 220.8}, "CCSD(T) against ωB97M-V": {"on_each_member's_sign": {"agree": 14, "disagree": 0}, "on_each_pair's_order": {"agree": 82, "disagree": 4, "too_close_to_tell": 5}, "mean_difference": 50.4, "mean_absolute_difference_as_percent_of_the_mean_size": 69.0, "mean_absolute_difference_in_changes_between_members_as_percent_of_their_mean_size": 60.9}}}, {"quantity": "the length of the bond that breaks, in Å", "methods_and_checks": ["Relaxed in PBE0-D3(BJ), in the DFT code. On 33 measured gas-phase bond lengths, PBE0-D3(BJ) is off by a mean of 0.009 Å (0.5%), and passes the marks that were set beforehand."], "members": [{"member": "CoCp(CO)2 (L = CO, carbonyl)", "PBE0-D3(BJ)": 1.723}, {"member": "CoCp(CO)(N2) (L = N2, dinitrogen)", "PBE0-D3(BJ)": 1.775}, {"member": "CoCp(CO)(CNMe) (L = CNMe, methyl isocyanide)", "PBE0-D3(BJ)": 1.763}, {"member": "CoCp(CO)(PF3) (L = PF3, trifluorophosphine)", "PBE0-D3(BJ)": 2.012}, {"member": "CoCp(CO)(PH3) (L = PH3, phosphine)", "PBE0-D3(BJ)": 2.092}, {"member": "CoCp(CO)(PEt3) (L = PEt3, triethylphosphine)", "PBE0-D3(BJ)": 2.121}, {"member": "CoCp(CO)(NH3) (L = NH3, ammine)", "PBE0-D3(BJ)": 2.185}, {"member": "CoCp(CO)(NMe3) (L = NMe3, trimethylamine)", "PBE0-D3(BJ)": 2.252}, {"member": "CoCp(CO)(py) (L = py, pyridine)", "PBE0-D3(BJ)": 2.159}, {"member": "CoCp(CO)(NCMe) (L = NCMe, acetonitrile)", "PBE0-D3(BJ)": 1.818}, {"member": "CoCp(CO)(OH2) (L = OH2, aqua)", "PBE0-D3(BJ)": 2.246}, {"member": "CoCp(CO)(thf) (L = thf, tetrahydrofuran)", "PBE0-D3(BJ)": 2.18}, {"member": "CoCp(CO)(SMe2) (L = SMe2, dimethyl sulfide)", "PBE0-D3(BJ)": 2.14}]}]}